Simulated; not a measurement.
{"title": "Electromigration barriers: the W adatom on WSi2(112)", "crystal": {"formula": "WSi2", "structure": "C11b", "space group": "I4/mmm (139)", "r²SCAN conventional cell's edges in Å, and its angles": [3.211, 3.211, 7.804, 90.0, 90.0, 90.0]}, "face": "A bare cut whose top atoms have shifted to the lowest form that was found within its own cell, 0.007 J/m² under the relaxed ideal cut in r²SCAN. The learned potentials PET-MAD and PET-OMat proposed such forms, and DFT relaxed their lowest few. Such a form can have a whole layer shifted, or two atoms exchanged. There was no search for a wider reconstruction or for segregation. It has Si outermost. The face was chosen before that search, among relaxed ideal cuts. Of this plane's 3 cuts this was the lowest in r²SCAN, at the exact composition. Those cuts are all between whole layers. A face with only part of its top layer wasn't among them, and can be lower.", "method": "Plane-wave PAW DFT, in a periodic slab of 168 atoms, 8.3 Å thick, with its lowest layers held, about 15 Å of vacuum and a dipole correction, at the perfect crystal's lattice at 0 K, with no spin–orbit coupling or zero-point energy. The learned potential PET-MAD proposed the starting structures, and gives none of the values. Structures and vibrations are r²SCAN's, without spin, with 0.25 eV of Gaussian smearing and k-points about 0.19 Å⁻¹ apart. Energies are single points on an interpolated mesh that is twice as fine, extrapolated from 0.15 eV of smearing to none, each with a search for lower electronic and magnetic states at 0.35 Å⁻¹. PBEsol and RPBE take those structures, scaled to their own volumes of the crystal. The smooth cutoff's middle is 360 eV in r²SCAN and 360 eV in the others. In our usual cell, of 70 sites, the defect came too near its own image, so the whole search was repeated in this wider one. Forms or routes that had seemed lower in a narrower cell were then tried in this one by DFT, where they fitted, which gave nothing lower by over 0.03 eV (in runs that aren't listed here). The runs below include every cell's, and our tests of size began from the usual cells. The chemical potentials come from a bulk cell of 300 sites. The vibrations of form 2, form 3, the saddle of hop 14, the saddle of hop 15, the saddle of hop 20, the saddle of hop 21 and the saddle of hop 22 were run separately, in 132 minutes on an H100, and aren't among its listed runs.", "lab_check": "This method missed its lab check. The main method differed from 11 measured barriers of a metal's own adatom, on faces of Al, Cu, Ir, Rh and W, by 22% on average (9 too high), and gave no value for 1 more. Our limit for passing is 20%. Vacancies, formation energies and compounds' faces are unchecked.", "our_tests": "In r²SCAN, on pure metals, larger slabs moved 47 defects' easiest barriers on average by 5% of their mean size (0.29 eV at most, and 8 by over 10%), their formation energies by 10% (0.22 eV, and 22), and 39 activation energies by 4% (0.28 eV, and 7). Denser k-points moved barriers and activation energies by under 1% on average, and δD's prefactor by up to twofold. Compounds' faces weren't tested so. A search can miss a lower form or route. ", "about": "As this defect travels it carries 1 W atom with it. A migration barrier is the highest saddle of the lowest route found on which the defect advances without end, over the lowest form that has the same atoms, which needn't lie on that route. How much it carries depends on its number too, so the activation energy adds its formation energy, with atoms taken from or given to the bulk. That is an effective energy at 300 °C, with the chemical potentials that the bulk's single defects set at the exact composition. δD is its number per area in equilibrium, with its vibrations' entropy, times its diffusion coefficient and an atom's volume, on a terrace with no steps or thermal expansion. Neither δD nor the activation energy is given where it forms for under 0.15 eV in this slab, since a face with so cheap a defect wouldn't stay in this form. Rates are from classical harmonic transition-state theory, with the forms in equilibrium with each other, and are poor for barriers under about 0.15 eV. All methods use r²SCAN's vibrations of all the free atoms, in which any mode under 1.0 THz counts as that, but for a saddle's unstable one. Diffusion is that of a walk on the listed hops. A hop with no prefactor of its own takes that of r²SCAN's limiting one, and a form with no vibrations of its own takes the entropy of r²SCAN's lowest. The walk's count of parallel paths can be threefold off. The temperatures stand for a working chip, an accelerated test and the hottest step in making its wiring, at zero pressure. The current's force isn't calculated here. Lengths are in Å, volumes in Å³, charges in e and moments in μB. Bader charges are rough, and are left out where the program found their basins unstable. In r²SCAN the W adatom on (112) rests at 0 K as W on Si's site and Si adatom, which is 0.18 eV lower, and its barrier counts from there.", "search": {"about": "The potential tried the extra atom's hops, alone and in exchange with a neighbour. The defect could have at most two further misplaced atoms or empty sites, within about 5 Å, and no deeper than 1.6 Å. That width left out its displaced neighbours. A second search, from another seed, went on from the first. It sought no saddle over 7 eV. r²SCAN screened the likely hops by single points, and refined the lowest routes by climbing-image elastic bands.", "on the potential": {"forms": 38, "elastic bands": 483}, "in r²SCAN": {"single points": 55, "relaxations": 22, "elastic bands": 32}}, "effective formation energy of its lowest form, eV": {"r²SCAN": 2.59, "PBEsol": 2.45, "RPBE": 2.24, "spread": "0.35 eV, or 14% of their mean size"}, "supercell": [[9.029, -13.6248, 0.0], [9.029, 13.6248, 0.0], [0.0, 0.0, 24.0]], "top layers of the clean face, in r²SCAN": {"Si": {"mean Bader charge": -0.07}, "W": {"mean Bader charge": 0.15}}, "forms, with energies over each method's lowest": [{"form": 1, "energy, eV": {"r²SCAN": 0.0, "PBEsol": 0.0, "RPBE": 0.0}, "in r²SCAN": {"parts": [{"part": "W on Si's site", "site's depth under the top": 0.5, "neighbours": {"Si": "2 at 2.44, 1 at 2.48, 1 at 2.62, 1 at 2.67", "W": "1 at 2.64, 1 at 2.74, 1 at 3.02"}, "Bader charge": 0.2}, {"part": "Si adatom", "height over the top": 0.83, "straight beneath": "no atom", "neighbours": {"Si": "1 at 2.34, 1 at 2.54, 1 at 2.63", "W": "1 at 2.48, 1 at 2.86"}, "Bader charge": -0.02}], "the parts' distances from each other, from an antisite's lattice site": [2.81], "other atoms far off any site, with that distance": [["Si", 0.72], ["Si", 0.69], ["Si", 0.64]], "structure": {"elements, in order": "Si48W24Si72W25", "positions": [[3.3463, 2.2708, 6.5], [2.2018, 0.0, 7.1661], [18.032, 0.0, 8.4626], [3.344, 2.2708, 9.1287], [7.8608, -2.2708, 6.5], [6.7163, -4.5416, 7.1661], [4.4885, -4.5416, 8.4626], [7.8585, -2.2708, 9.1287], [7.8608, 2.2708, 6.5], [6.7163, 0.0, 7.1661], [4.4885, 0.0, 8.4626], [7.8585, 2.2708, 9.1287], [7.8608, 6.8124, 6.5], [6.7163, 4.5416, 7.1661], [4.4885, 4.5416, 8.4626], [7.8585, 6.8124, 9.1287], [12.3753, -6.8124, 6.5], [11.2308, -9.0832, 7.1661], [9.003, -9.0832, 8.4626], [12.373, -6.8124, 9.1287], [12.3753, -2.2708, 6.5], [11.2308, -4.5416, 7.1661], [9.003, -4.5416, 8.4626], [12.373, -2.2708, 9.1287], [12.3753, 2.2708, 6.5], [11.2308, 0.0, 7.1661], [9.003, 0.0, 8.4626], [12.373, 2.2708, 9.1287], [12.3753, 6.8124, 6.5], [11.2308, 4.5416, 7.1661], [9.003, 4.5416, 8.4626], [12.373, 6.8124, 9.1287], [3.3463, -2.2708, 6.5], [11.2308, 9.0832, 7.1661], [9.003, 9.0832, 8.4626], [3.344, -2.2708, 9.1287], [7.8608, 11.354, 6.5], [6.7163, 9.0832, 7.1661], [13.5175, -4.5416, 8.4626], [7.8585, 11.354, 9.1287], [7.8608, -11.354, 6.5], [15.7453, 0.0, 7.1661], [13.5175, 0.0, 8.4626], [7.8585, -11.354, 9.1287], [7.8608, -6.8124, 6.5], [6.7163, -9.0832, 7.1661], [13.5175, 4.5416, 8.4626], [7.8585, -6.8124, 9.1287], [10.1169, -11.354, 7.8143], [2.2301, 0.0, 9.777], [5.6024, -2.2708, 7.8143], [6.7446, -4.5416, 9.777], [5.6024, 2.2708, 7.8143], [6.7446, 0.0, 9.777], [5.6024, 6.8124, 7.8143], [6.7446, 4.5416, 9.777], [10.1169, -6.8124, 7.8143], [11.2591, -9.0832, 9.777], [10.1169, -2.2708, 7.8143], [11.2591, -4.5416, 9.777], [10.1169, 2.2708, 7.8143], [11.2591, 0.0, 9.777], [10.1169, 6.8124, 7.8143], [11.2591, 4.5416, 9.777], [10.1169, 11.354, 7.8143], [11.2591, 9.0832, 9.777], [14.6314, -2.2708, 7.8143], [6.7446, 9.0832, 9.777], [14.6314, 2.2708, 7.8143], [15.7736, 0.0, 9.777], [5.6024, -6.8124, 7.8143], [6.7446, -9.0832, 9.777], [10.1386, -11.3525, 10.4467], [18.0291, 0.014, 11.1094], [2.2178, 0.001, 12.3855], [10.3339, -11.3539, 13.3983], [11.0844, -9.4105, 14.9262], [5.6146, -2.2672, 10.4347], [4.4779, -4.5408, 11.0988], [6.7203, -4.5365, 12.343], [5.6278, -2.2937, 13.2009], [6.726, -0.4387, 14.8439], [7.9732, -2.3439, 14.3361], [5.6047, 2.268, 10.4177], [4.4713, -0.0102, 11.0882], [6.7261, 0.0103, 12.3654], [5.6016, 2.2719, 13.1061], [6.6258, 4.9566, 14.7901], [7.9066, 2.2067, 14.3831], [5.6131, 6.8103, 10.4325], [4.4681, 4.5492, 11.0829], [6.7186, 4.5232, 12.3526], [5.6277, 6.8558, 13.2032], [6.6372, 9.3585, 14.8073], [7.9321, 6.88, 14.3408], [10.1264, -6.8088, 10.4302], [8.9988, -9.0942, 11.1069], [11.24, -9.0788, 12.3811], [10.161, -6.8115, 13.1978], [11.1623, -4.8072, 14.7965], [12.3995, -6.8581, 14.3387], [10.1266, -2.2687, 10.4373], [8.9923, -4.539, 11.1002], [11.2353, -4.5221, 12.3407], [10.1976, -2.2753, 13.2751], [11.164, 0.1579, 14.8044], [12.3969, -2.2733, 14.3386], [10.1253, 2.2674, 10.4399], [8.9902, -0.003, 11.0932], [11.2397, -0.0141, 12.3405], [10.1621, 2.2697, 13.2536], [11.1409, 4.8026, 14.8073], [12.405, 2.2977, 14.3331], [10.1254, 6.8045, 10.4324], [8.9898, 4.5377, 11.1083], [11.2285, 4.5233, 12.3468], [10.1595, 6.8178, 13.2229], [11.1465, 9.4194, 14.7985], [12.4099, 6.8546, 14.3413], [10.126, 11.3537, 10.4294], [8.9926, 9.0808, 11.0984], [11.2363, 9.068, 12.3454], [10.1527, 11.3669, 13.1934], [2.1162, 0.3779, 14.9039], [3.3869, -2.1921, 14.3425], [14.6394, -2.2711, 10.4259], [13.5099, -4.5426, 11.0955], [6.7222, 9.0778, 12.3452], [14.6601, -2.2568, 13.2257], [15.6953, 0.1584, 14.7914], [7.9061, 11.4017, 14.3355], [14.6428, 2.2698, 10.4327], [13.509, 0.001, 11.0969], [15.7545, -0.0061, 12.336], [14.666, 2.2702, 13.1988], [6.657, -9.1949, 14.7921], [7.9328, -11.3439, 14.3047], [5.6101, -6.8137, 10.4267], [13.5044, 4.5409, 11.0999], [6.7192, -9.0773, 12.3349], [5.6352, -6.8269, 13.2106], [6.6337, -4.8237, 14.7987], [7.9044, -6.8529, 14.3397], [5.7957, 1.5562, 15.6317], [3.359, 2.2787, 11.7748], [17.9931, -0.0065, 13.6484], [7.8578, -2.2829, 11.7548], [4.4456, -4.5374, 13.6565], [7.8479, 2.2712, 11.7652], [4.4613, 0.0029, 13.631], [7.8685, 6.8144, 11.7479], [4.4386, 4.5546, 13.6452], [12.383, -6.8037, 11.7336], [8.9562, -9.0645, 13.6473], [12.3876, -2.2738, 11.7321], [8.96, -4.5515, 13.6524], [12.3808, 2.2724, 11.7384], [8.9879, -0.0144, 13.6184], [12.3806, 6.8135, 11.7446], [8.9489, 4.5223, 13.6628], [3.3506, -2.2808, 11.7392], [8.9605, 9.0823, 13.6537], [7.8668, 11.3522, 11.7418], [13.4811, -4.541, 13.6456], [7.8507, -11.3506, 11.7278], [13.4868, -0.0002, 13.6492], [7.8643, -6.81, 11.745], [13.4752, 4.5428, 13.6551], [3.5911, 2.3252, 14.7854]]}}}, {"form": 2, "energy, eV": {"r²SCAN": 0.0, "PBEsol": 0.0, "RPBE": 0.0}, "in r²SCAN": {"parts": [{"part": "W on Si's site", "site's depth under the top": 0.5}, {"part": "Si adatom", "height over the top": 0.82, "straight beneath": "no atom", "neighbours": {"Si": "1 at 2.34, 1 at 2.54, 1 at 2.63", "W": "1 at 2.48, 1 at 2.86"}}], "the parts' distances from each other, from an antisite's lattice site": [2.83], "other atoms far off any site, with that distance": [["Si", 0.75], ["Si", 0.65]], "its vibrations' entropy over form 1's, in k": 0.0, "its share of these defects at 300 °C": 0.33}}, {"form": 3, "energy, eV": {"r²SCAN": 0.01, "PBEsol": 0.0, "RPBE": 0.0}, "in r²SCAN": {"parts": [{"part": "W on Si's site", "site's depth under the top": 0.5}, {"part": "Si adatom", "height over the top": 0.82, "straight beneath": "no atom", "neighbours": {"Si": "1 at 2.34, 1 at 2.54, 1 at 2.63", "W": "1 at 2.48, 1 at 2.86"}}], "the parts' distances from each other, from an antisite's lattice site": [2.81], "other atoms far off any site, with that distance": [["Si", 0.72], ["Si", 0.68]], "its vibrations' entropy over form 1's, in k": 0.1, "its share of these defects at 300 °C": 0.33}}, {"form": 4, "energy, eV": {"r²SCAN": 0.18, "PBEsol": 0.14, "RPBE": 0.19}, "in r²SCAN": {"parts": [{"part": "W adatom", "height over the top": 0.66, "straight beneath": "Si, 2.4 down", "neighbours": {"Si": "3 at 2.45, 1 at 2.48, 1 at 2.49"}, "moment": 0.57}], "other atoms far off any site, with that distance": [["Si", 0.61], ["Si", 0.61], ["Si", 0.61]]}}, {"form": 5, "energy, eV": {"r²SCAN": 0.18, "PBEsol": 0.14, "RPBE": 0.19}, "in r²SCAN": {"parts": [{"part": "W adatom", "height over the top": 0.66, "straight beneath": "Si, 2.4 down", "neighbours": {"Si": "3 at 2.45, 1 at 2.48, 1 at 2.49"}, "moment": 0.58}]}}, {"form": 6, "energy, eV": {"r²SCAN": 0.33, "PBEsol": 0.31, "RPBE": 0.34}, "in r²SCAN": {"parts": [{"part": "W on Si's site", "site's depth under the top": 0.5}, {"part": "Si adatom", "height over the top": 0.66, "straight beneath": "no atom", "neighbours": {"Si": "2 at 2.46, 1 at 2.66", "W": "1 at 2.55, 1 at 2.77"}}], "the parts' distances from each other, from an antisite's lattice site": [2.46], "other atoms far off any site, with that distance": [["Si", 0.81], ["Si", 0.79], ["Si", 0.68], ["W", 0.66], ["Si", 0.64], ["Si", 0.64], ["Si", 0.63]]}}, {"form": 7, "energy, eV": {"r²SCAN": 0.53, "PBEsol": 0.64, "RPBE": 0.52}, "in r²SCAN": {"parts": [{"part": "Si vacancy", "site's depth under the top": 0.0}, {"part": "Si adatom", "height over the top": 1.3, "straight beneath": "no atom", "neighbours": {"Si": "1 at 2.30, 1 at 2.37", "W": "1 at 2.46, 1 at 2.75"}}, {"part": "W adatom", "height over the top": 0.64, "straight beneath": "Si, 2.4 down", "neighbours": {"Si": "2 at 2.45, 1 at 2.48, 1 at 2.54, 2 at 2.59", "W": "1 at 2.98"}, "moment": 0.65}], "the parts' distances from each other": [4.35, 4.41, 2.46], "other atoms far off any site, with that distance": [["Si", 0.7], ["Si", 0.67], ["Si", 0.63], ["Si", 0.61], ["Si", 0.61]]}}, {"form": 8, "energy, eV": {"r²SCAN": 0.63, "PBEsol": 0.7, "RPBE": 0.6}, "in r²SCAN": {"parts": [{"part": "W on Si's site", "site's depth under the top": 0.0, "moment": 0.81}, {"part": "Si adatom", "height over the top": 1.17, "straight beneath": "no atom", "neighbours": {"Si": "1 at 2.36, 1 at 2.43", "W": "1 at 2.59, 1 at 2.68"}}], "the parts' distances from each other, from an antisite's lattice site": [2.98]}}, {"form": 9, "energy, eV": {"r²SCAN": 0.64, "PBEsol": 0.71, "RPBE": 0.6}, "in r²SCAN": {"parts": [{"part": "W on Si's site", "site's depth under the top": 0.0, "moment": 0.81}, {"part": "Si adatom", "height over the top": 1.17, "straight beneath": "no atom", "neighbours": {"Si": "1 at 2.36, 1 at 2.43", "W": "1 at 2.59, 1 at 2.68"}}], "the parts' distances from each other, from an antisite's lattice site": [2.82], "other atoms far off any site, with that distance": [["Si", 0.68], ["Si", 0.63], ["Si", 0.6]]}}, {"form": 10, "energy, eV": {"r²SCAN": 0.81, "PBEsol": 0.64, "RPBE": 0.67}, "in r²SCAN": {"parts": [{"part": "W on Si's site", "site's depth under the top": 0.5}, {"part": "Si adatom", "height over the top": 0.72, "straight beneath": "no atom", "neighbours": {"Si": "1 at 2.38, 2 at 2.47, 1 at 2.86", "W": "1 at 2.51, 1 at 2.80"}}], "the parts' distances from each other, from an antisite's lattice site": [2.68], "other atoms far off any site, with that distance": [["Si", 0.6]]}}, {"form": 11, "energy, eV": {"r²SCAN": 0.83, "PBEsol": 0.74, "RPBE": 0.75}, "in r²SCAN": {"parts": [{"part": "W on Si's site", "site's depth under the top": 0.0}, {"part": "Si adatom", "height over the top": 0.77, "straight beneath": "no atom", "neighbours": {"W": "1 at 2.52, 1 at 2.88", "Si": "1 at 2.56, 3 at 2.62"}}], "the parts' distances from each other, from an antisite's lattice site": [2.44]}}, {"form": 12, "energy, eV": {"r²SCAN": 0.89, "PBEsol": 1.03, "RPBE": 0.87}, "in r²SCAN": {"parts": [{"part": "W adatom", "height over the top": -0.1, "straight beneath": "no atom", "neighbours": {"Si": "1 at 2.39, 1 at 2.44, 1 at 2.46, 2 at 2.58", "W": "1 at 2.57, 1 at 2.86"}}], "dumbbell": "W and Si share Si's site, 2.58 Å apart.", "other atoms far off any site, with that distance": [["Si", 1.59], ["Si", 1.59]]}}, {"form": 13, "energy, eV": {"r²SCAN": 0.9, "PBEsol": 0.98, "RPBE": 0.78}, "in r²SCAN": {"parts": [{"part": "W on Si's site", "site's depth under the top": 0.0}, {"part": "Si adatom", "height over the top": 1.19, "straight beneath": "no atom", "neighbours": {"Si": "1 at 2.34, 1 at 2.42, 1 at 2.69", "W": "1 at 2.58, 1 at 2.61"}}], "the parts' distances from each other, from an antisite's lattice site": [3.08], "other atoms far off any site, with that distance": [["Si", 1.79], ["W", 1.07]]}}, {"form": 14, "energy, eV": {"r²SCAN": 0.94, "PBEsol": 0.83, "RPBE": 0.83}, "in r²SCAN": {"parts": [{"part": "W on Si's site", "site's depth under the top": 0.0}, {"part": "Si adatom", "height over the top": 0.75, "straight beneath": "no atom", "neighbours": {"W": "1 at 2.48, 1 at 2.78", "Si": "1 at 2.50, 1 at 2.57, 1 at 2.59"}}], "the parts' distances from each other, from an antisite's lattice site": [1.87], "other atoms far off any site, with that distance": [["W", 0.75], ["Si", 0.68]]}}, {"form": 15, "energy, eV": {"r²SCAN": 0.94, "PBEsol": 1.02, "RPBE": 0.96}, "in r²SCAN": {"parts": [{"part": "W adatom", "height over the top": -0.23, "straight beneath": "no atom", "neighbours": {"Si": "1 at 2.39, 1 at 2.43, 1 at 2.49, 1 at 2.62, 1 at 2.67", "W": "1 at 2.62, 1 at 2.76"}, "moment": 0.32}], "dumbbell": "W and Si share Si's site, 2.62 Å apart.", "other atoms far off any site, with that distance": [["Si", 1.44], ["Si", 0.9]]}}, {"form": 16, "energy, eV": {"r²SCAN": 0.95, "PBEsol": 1.02, "RPBE": 0.96}, "in r²SCAN": {"parts": [{"part": "W on Si's site", "site's depth under the top": 0.0, "moment": 0.3}, {"part": "Si adatom", "height over the top": 0.63, "straight beneath": "no atom", "neighbours": {"Si": "1 at 2.46, 1 at 2.49, 1 at 2.57", "W": "1 at 2.62, 1 at 2.67"}}], "the parts' distances from each other, from an antisite's lattice site": [1.91], "other atoms far off any site, with that distance": [["Si", 1.14], ["Si", 0.9], ["Si", 0.9], ["W", 0.78], ["Si", 0.73], ["Si", 0.69], ["Si", 0.67], ["Si", 0.67], ["Si", 0.64], ["Si", 0.62], ["Si", 0.61], ["Si", 0.61]]}}, {"form": 17, "energy, eV": {"r²SCAN": 0.96, "PBEsol": 1.05, "RPBE": 0.83}, "in r²SCAN": {"parts": [{"part": "W on Si's site", "site's depth under the top": 0.0}, {"part": "Si adatom", "height over the top": 1.21, "straight beneath": "no atom", "neighbours": {"Si": "1 at 2.37, 1 at 2.41", "W": "1 at 2.61, 1 at 2.70"}}], "the parts' distances from each other, from an antisite's lattice site": [2.84], "other atoms far off any site, with that distance": [["Si", 1.75], ["W", 1.05], ["Si", 0.72], ["Si", 0.64], ["Si", 0.64], ["Si", 0.63], ["Si", 0.6]]}}, {"form": 18, "energy, eV": {"r²SCAN": 0.98, "PBEsol": 1.13, "RPBE": 0.94}, "in r²SCAN": {"parts": [{"part": "W on Si's site", "site's depth under the top": 0.5}, {"part": "Si adatom", "height over the top": 1.75, "straight beneath": "no atom", "neighbours": {"W": "1 at 2.40", "Si": "2 at 2.45"}}], "the parts' distances from each other, from an antisite's lattice site": [2.45], "other atoms far off any site, with that distance": [["W", 1.08], ["Si", 0.92]]}}, {"form": 19, "energy, eV": {"r²SCAN": 1.11, "PBEsol": 1.16, "RPBE": 1.02}, "in r²SCAN": {"parts": [{"part": "Si vacancy", "site's depth under the top": 0.0}, {"part": "Si adatom", "height over the top": 1.13, "straight beneath": "no atom", "neighbours": {"Si": "1 at 2.34, 1 at 2.43", "W": "1 at 2.58, 1 at 2.74"}}, {"part": "W adatom", "height over the top": -0.17, "straight beneath": "no atom", "neighbours": {"Si": "1 at 2.38, 1 at 2.41, 1 at 2.55, 1 at 2.67, 1 at 2.74", "W": "1 at 2.60, 1 at 2.87"}}], "the parts' distances from each other": [3.01, 1.37, 2.74], "other atoms far off any site, with that distance": [["Si", 0.73], ["Si", 0.66]]}}, {"form": 20, "energy, eV": {"r²SCAN": 1.11, "PBEsol": 1.06, "RPBE": 1.05}, "in r²SCAN": {"parts": [{"part": "W on Si's site", "site's depth under the top": 0.0}, {"part": "Si adatom", "height over the top": 0.51, "straight beneath": "no atom", "neighbours": {"Si": "1 at 2.33, 1 at 2.60", "W": "1 at 2.43, 1 at 2.74"}}], "the parts' distances from each other, from an antisite's lattice site": [1.52], "other atoms far off any site, with that distance": [["Si", 1.0], ["W", 0.97], ["Si", 0.83], ["Si", 0.65], ["Si", 0.63], ["Si", 0.61], ["Si", 0.61]]}}, {"form": 21, "energy, eV": {"r²SCAN": 1.18, "PBEsol": 1.23, "RPBE": 1.1}, "in r²SCAN": {"parts": [{"part": "W on Si's site", "site's depth under the top": 0.5}, {"part": "Si adatom", "height over the top": 1.28, "straight beneath": "no atom", "neighbours": {"Si": "1 at 2.29", "W": "1 at 2.43, 1 at 2.78"}}], "the parts' distances from each other, from an antisite's lattice site": [2.02], "other atoms far off any site, with that distance": [["Si", 0.92], ["W", 0.8], ["Si", 0.66], ["Si", 0.63], ["Si", 0.6], ["Si", 0.6]]}}], "hops, with energies likewise": [{"hop": 1, "from form": 5, "to form": 4, "moves": ["Si goes 0.62 Å", "Si goes 0.62 Å", "Si goes 0.57 Å", "Si goes 0.57 Å", "Si goes 0.52 Å"], "saddle, eV": {"r²SCAN": 0.24, "PBEsol": 0.12, "RPBE": 0.2}}, {"hop": 2, "from form": 2, "to form": 6, "moves": ["Si goes 0.86 Å", "W goes 0.77 Å", "Si goes 0.67 Å"], "saddle, eV": {"r²SCAN": 0.41, "PBEsol": 0.37, "RPBE": 0.39}}, {"hop": 3, "from form": 7, "to form": 4, "moves": ["Si goes 2.15 Å, from Si's site to Si's site", "Si goes 2.09 Å, from off the sites to Si's site"], "saddle, eV": {"r²SCAN": 0.9, "PBEsol": 1.04, "RPBE": 0.9}}, {"hop": 4, "from form": 8, "to form": 9, "moves": ["Si goes 1.56 Å"], "saddle, eV": {"r²SCAN": 1.08, "PBEsol": 1.04, "RPBE": 0.99}}, {"hop": 5, "from form": 15, "to form": 12, "moves": ["Si goes 1.34 Å, from Si's site to off the sites"], "saddle, eV": {"r²SCAN": 1.12, "PBEsol": 1.19, "RPBE": 1.1}}, {"hop": 6, "from form": 13, "to form": 19, "moves": ["Si goes 1.41 Å, from off the sites to Si's site"], "saddle, eV": {"r²SCAN": 1.17, "PBEsol": 1.22, "RPBE": 1.04}}, {"hop": 7, "from form": 15, "to form": 5, "moves": ["W goes 1.72 Å", "Si goes 1.7 Å, from off the sites to Si's site"], "saddle, eV": {"r²SCAN": 1.11, "PBEsol": 1.12, "RPBE": 1.15}}, {"hop": 8, "from form": 21, "to form": 1, "moves": ["Si goes 2.17 Å"], "saddle, eV": {"r²SCAN": 1.21, "PBEsol": 1.2, "RPBE": 1.08}}, {"hop": 9, "from form": 11, "to form": 8, "moves": ["Si goes 1.91 Å"], "saddle, eV": {"r²SCAN": 1.16, "PBEsol": 1.06, "RPBE": 1.03}}, {"hop": 10, "from form": 5, "to form": 20, "moves": ["W goes 1.6 Å", "Si goes 1.36 Å, from Si's site to off the sites"], "saddle, eV": {"r²SCAN": 1.21, "PBEsol": 1.17, "RPBE": 1.19}}, {"hop": 11, "from form": 9, "to form": 14, "moves": ["Si goes 1.76 Å"], "saddle, eV": {"r²SCAN": 1.23, "PBEsol": 1.1, "RPBE": 1.08}}, {"hop": 12, "from form": 14, "to form": 15, "moves": ["Si goes 1.22 Å"], "saddle, eV": {"r²SCAN": 1.25, "PBEsol": 1.24, "RPBE": 1.18}}, {"hop": 13, "from form": 8, "to form": 19, "moves": ["W goes 1.1 Å, from Si's site to off the sites", "Si goes 1.06 Å", "Si goes 0.77 Å"], "saddle, eV": {"r²SCAN": 1.33, "PBEsol": 1.32, "RPBE": 1.18}}, {"hop": 14, "from form": 6, "to form": 16, "moves": ["Si goes 1.64 Å", "W goes 1.26 Å", "Si goes 1.25 Å, from Si's site to off the sites"], "saddle, eV": {"r²SCAN": 1.36, "PBEsol": 1.26, "RPBE": 1.24}, "r²SCAN Vineyard prefactor from form 1, THz": 7.4}, {"hop": 15, "from form": 15, "to form": 2, "moves": ["Si goes 1.96 Å", "W goes 1.93 Å, from off the sites to Si's site", "Si goes 1.87 Å, from off the sites to Si's site"], "saddle, eV": {"r²SCAN": 1.36, "PBEsol": 1.26, "RPBE": 1.24}, "r²SCAN Vineyard prefactor from form 1, THz": 7.3}, {"hop": 16, "from form": 11, "to form": 16, "moves": ["Si goes 1.25 Å, from Si's site to off the sites"], "saddle, eV": {"r²SCAN": 1.44, "PBEsol": 1.32, "RPBE": 1.29}, "r²SCAN Vineyard prefactor from form 1, THz": 93.0}, {"hop": 17, "from form": 13, "to form": 17, "moves": ["Si goes 1.51 Å"], "saddle, eV": {"r²SCAN": 1.48, "PBEsol": 1.49, "RPBE": 1.29}}, {"hop": 18, "from form": 7, "to form": 18, "moves": ["Si goes 1.8 Å", "Si goes 1.78 Å, from Si's site to off the sites", "W goes 1.41 Å", "Si goes 0.92 Å"], "saddle, eV": {"r²SCAN": 1.52, "PBEsol": 1.56, "RPBE": 1.35}, "r²SCAN Vineyard prefactor from form 1, THz": 220.0}, {"hop": 19, "from form": 12, "to form": 17, "moves": ["Si goes 1.86 Å"], "saddle, eV": {"r²SCAN": 1.47, "PBEsol": 1.41, "RPBE": 1.24}}, {"hop": 20, "from form": 10, "to form": 1, "moves": ["Si goes 4.9 Å"], "saddle, eV": {"r²SCAN": 1.51, "PBEsol": 1.53, "RPBE": 1.33}, "r²SCAN Vineyard prefactor from form 1, THz": 98.0}, {"hop": 21, "from form": 21, "to form": 20, "moves": ["Si goes 1.6 Å, from off the sites to Si's site", "W goes 1.04 Å, from Si's site to off the sites"], "saddle, eV": {"r²SCAN": 1.51, "PBEsol": 1.48, "RPBE": 1.36}, "r²SCAN Vineyard prefactor from form 1, THz": 19.0}, {"hop": 22, "from form": 10, "to form": 18, "moves": ["Si goes 1.74 Å", "Si goes 1.02 Å"], "saddle, eV": {"r²SCAN": 1.5, "PBEsol": 1.47, "RPBE": 1.32}, "r²SCAN Vineyard prefactor from form 1, THz": 73.0}, {"hop": 23, "from form": 5, "to form": 11, "moves": ["W goes 2.31 Å, from off the sites to Si's site", "Si goes 2.3 Å, from Si's site to off the sites", "Si swings aside and back"], "saddle, eV": {"r²SCAN": 1.47, "PBEsol": 1.61, "RPBE": 1.47}, "r²SCAN Vineyard prefactor from form 1, THz": 0.87}], "directions": {"along [11-1]": {"the hops in one period of r²SCAN's route, each in some orientation and sense": [18, 22, 20, 8, 21, 10, 1, 3], "limiting hop": {"r²SCAN": 18, "PBEsol": 18, "RPBE": 21}, "migration barrier, eV": {"r²SCAN": 1.52, "PBEsol": 1.56, "RPBE": 1.36, "spread": "0.20 eV, or 13% of their mean size"}, "each method's limiting saddle over the plain W adatom on (112), eV": {"r²SCAN": 1.33, "PBEsol": 1.43, "RPBE": 1.17}, "activation energy, with its formation, eV": {"r²SCAN": 4.1, "PBEsol": 4.02, "RPBE": 3.61, "spread": "0.50 eV, or 13% of their mean size"}, "rates": {"r²SCAN unstable mode, i THz": 2.5, "r²SCAN Vineyard prefactor from form 1, in the fixed cell, THz": 220.0, "prefactor in a method with another limiting hop or lowest form, from r²SCAN's vibrations of those, as used, THz": {"RPBE": 19.0}, "log10 of the passages over one such saddle each way, per second, over the number of defects in the lowest form": {"100 °C": {"r²SCAN": -6.1, "PBEsol": -6.8, "RPBE": -5.1, "spread": 1.7}, "300 °C": {"r²SCAN": 1.0, "PBEsol": 0.6, "RPBE": 1.3, "spread": 0.7}, "400 °C": {"r²SCAN": 3.0, "PBEsol": 2.6, "RPBE": 3.1, "spread": 0.5}}}, "log10 of the defect's own diffusion coefficient at 300 °C, in cm²/s": {"r²SCAN": -15.4, "PBEsol": -15.3, "RPBE": -14.0}, "log10 of δD, in cm³/s": {"100 °C": {"r²SCAN": -63.4, "PBEsol": -61.5, "RPBE": -56.6, "spread": 6.8}, "300 °C": {"r²SCAN": -44.1, "PBEsol": -42.8, "RPBE": -39.7, "spread": 4.4}, "400 °C": {"r²SCAN": -38.7, "PBEsol": -37.6, "RPBE": -35.0, "spread": 3.7}}, "limiting saddle, in r²SCAN": {"moving atoms": [{"element": "Si", "off the straight line": 0.3, "neighbours": {"Si": "1 at 2.37, 1 at 2.39", "W": "1 at 2.49"}, "Bader charge": -0.05}, {"element": "Si", "off the straight line": 0.05, "neighbours": {"Si": "1 at 2.37, 1 at 2.55, 1 at 2.66", "W": "1 at 2.61, 1 at 2.67, 1 at 2.91"}, "Bader charge": -0.12}, {"element": "W", "off the straight line": 0.39, "neighbours": {"Si": "1 at 2.46, 1 at 2.49, 1 at 2.55, 1 at 2.75, 1 at 2.91", "W": "1 at 2.59, 1 at 3.07"}, "Bader charge": 0.3}, {"element": "Si", "off the straight line": 0.09, "neighbours": {"Si": "1 at 2.39, 1 at 2.51, 1 at 2.66, 1 at 3.10", "W": "1 at 2.57, 1 at 2.65"}, "Bader charge": -0.07}], "structure": {"elements, in order": "Si48W24Si72W25", "positions": [[3.3463, 2.2708, 6.5], [2.2018, 0.0, 7.1661], [18.032, 0.0, 8.4626], [3.344, 2.2708, 9.1287], [7.8608, -2.2708, 6.5], [6.7163, -4.5416, 7.1661], [4.4885, -4.5416, 8.4626], [7.8585, -2.2708, 9.1287], [7.8608, 2.2708, 6.5], [6.7163, 0.0, 7.1661], [4.4885, 0.0, 8.4626], [7.8585, 2.2708, 9.1287], [7.8608, 6.8124, 6.5], [6.7163, 4.5416, 7.1661], [4.4885, 4.5416, 8.4626], [7.8585, 6.8124, 9.1287], [12.3753, -6.8124, 6.5], [11.2308, -9.0832, 7.1661], [9.003, -9.0832, 8.4626], [12.373, -6.8124, 9.1287], [12.3753, -2.2708, 6.5], [11.2308, -4.5416, 7.1661], [9.003, -4.5416, 8.4626], [12.373, -2.2708, 9.1287], [12.3753, 2.2708, 6.5], [11.2308, 0.0, 7.1661], [9.003, 0.0, 8.4626], [12.373, 2.2708, 9.1287], [12.3753, 6.8124, 6.5], [11.2308, 4.5416, 7.1661], [9.003, 4.5416, 8.4626], [12.373, 6.8124, 9.1287], [3.3463, -2.2708, 6.5], [11.2308, 9.0832, 7.1661], [9.003, 9.0832, 8.4626], [3.344, -2.2708, 9.1287], [7.8608, 11.354, 6.5], [6.7163, 9.0832, 7.1661], [13.5175, -4.5416, 8.4626], [7.8585, 11.354, 9.1287], [7.8608, -11.354, 6.5], [15.7453, 0.0, 7.1661], [13.5175, 0.0, 8.4626], [7.8585, -11.354, 9.1287], [7.8608, -6.8124, 6.5], [6.7163, -9.0832, 7.1661], [13.5175, 4.5416, 8.4626], [7.8585, -6.8124, 9.1287], [10.1169, -11.354, 7.8143], [2.2301, 0.0, 9.777], [5.6024, -2.2708, 7.8143], [6.7446, -4.5416, 9.777], [5.6024, 2.2708, 7.8143], [6.7446, 0.0, 9.777], [5.6024, 6.8124, 7.8143], [6.7446, 4.5416, 9.777], [10.1169, -6.8124, 7.8143], [11.2591, -9.0832, 9.777], [10.1169, -2.2708, 7.8143], [11.2591, -4.5416, 9.777], [10.1169, 2.2708, 7.8143], [11.2591, 0.0, 9.777], [10.1169, 6.8124, 7.8143], [11.2591, 4.5416, 9.777], [10.1169, 11.354, 7.8143], [11.2591, 9.0832, 9.777], [14.6314, -2.2708, 7.8143], [6.7446, 9.0832, 9.777], [14.6314, 2.2708, 7.8143], [15.7736, 0.0, 9.777], [5.6024, -6.8124, 7.8143], [6.7446, -9.0832, 9.777], [10.1184, -11.3541, 10.3884], [18.0299, -0.0086, 11.1021], [2.2325, -0.016, 12.373], [10.0869, -11.3463, 13.0425], [11.2951, -9.7378, 14.7849], [5.6144, -2.2716, 10.4354], [4.4803, -4.5462, 11.1002], [6.7192, -4.5559, 12.345], [5.6351, -2.2749, 13.228], [6.6387, 0.1512, 14.9954], [7.8796, -2.2275, 14.3752], [5.6048, 2.2713, 10.3713], [4.4775, 0.0001, 11.0606], [6.7251, -0.0094, 12.3729], [5.5887, 2.307, 12.9152], [6.5507, 4.1222, 14.9507], [7.889, 2.2227, 14.3108], [5.6148, 6.8157, 10.4399], [4.4776, 4.5481, 11.0834], [6.7203, 4.5509, 12.389], [5.6337, 6.7864, 13.2125], [6.6304, 8.7498, 14.785], [7.9148, 6.7512, 14.3537], [10.1301, -6.8096, 10.4356], [8.9986, -9.0761, 11.0995], [11.2628, -9.0717, 12.3687], [10.1507, -6.8448, 13.2611], [11.1579, -4.8708, 14.786], [12.4404, -6.8911, 14.36], [10.1277, -2.2684, 10.4368], [8.992, -4.5398, 11.109], [11.2334, -4.5264, 12.3451], [10.1545, -2.287, 13.2401], [11.1581, -0.269, 14.796], [12.4223, -2.3113, 14.3349], [10.1333, 2.2768, 10.4317], [8.9863, 0.0028, 11.0994], [11.2375, 0.0094, 12.3409], [10.1664, 2.2541, 13.215], [11.1565, 4.2703, 14.8024], [12.4317, 2.224, 14.3407], [10.1262, 6.8103, 10.4452], [8.9825, 4.5398, 11.1138], [11.2242, 4.5575, 12.3482], [10.1689, 6.8038, 13.3106], [11.1705, 9.3542, 14.7835], [12.3953, 6.8059, 14.3382], [10.1322, 11.3531, 10.4378], [8.9934, 9.0782, 11.1075], [11.2288, 9.0573, 12.3437], [10.164, 11.3791, 13.2614], [2.2731, 0.7162, 14.8175], [3.4083, -2.2056, 14.3536], [14.6417, -2.2649, 10.4354], [13.5071, -4.54, 11.1029], [6.7218, 9.1032, 12.3446], [14.6865, -2.2751, 13.2516], [15.7174, -0.1399, 14.8105], [7.924, 11.3405, 14.3379], [14.6312, 2.2722, 10.4203], [13.5114, 0.0003, 11.1036], [15.7633, 0.0082, 12.3517], [14.6831, 2.2703, 13.2583], [6.683, -9.0878, 14.8109], [7.8785, -11.3641, 14.3274], [5.6089, -6.8168, 10.437], [13.5081, 4.5393, 11.1043], [6.7272, -9.0881, 12.3491], [5.6405, -6.8176, 13.2733], [6.6416, -4.3519, 14.7994], [7.895, -6.8196, 14.3392], [2.7477, 2.3052, 16.5101], [3.3411, 2.2773, 11.7095], [18.0262, 0.0257, 13.6562], [7.8656, -2.2622, 11.7731], [4.4508, -4.5476, 13.6437], [7.8543, 2.2691, 11.7261], [4.4717, 0.0002, 13.6108], [7.8593, 6.8026, 11.7568], [4.4664, 4.5542, 13.6289], [12.3767, -6.8026, 11.7464], [8.9847, -9.1064, 13.6481], [12.3782, -2.2702, 11.7431], [8.9605, -4.5331, 13.6635], [12.378, 2.2689, 11.7434], [8.9562, 0.015, 13.6639], [12.3771, 6.806, 11.7369], [8.9359, 4.5048, 13.6895], [3.3526, -2.278, 11.7387], [8.9598, 9.0815, 13.6527], [7.8714, 11.3536, 11.7381], [13.4744, -4.5338, 13.6547], [7.875, -11.3554, 11.7276], [13.4879, -0.0012, 13.6478], [7.8714, -6.8108, 11.7429], [13.481, 4.5344, 13.6452], [4.8686, 1.9707, 15.2466]]}}}, "across [11-1]": {"the hops in one period of r²SCAN's route, each in some orientation and sense": [16, 14, 2, 15, 12, 11, 4, 9], "limiting hop": {"r²SCAN": 16, "PBEsol": 16, "RPBE": 16}, "migration barrier, eV": {"r²SCAN": 1.44, "PBEsol": 1.32, "RPBE": 1.29, "spread": "0.14 eV, or 11% of their mean size"}, "each method's limiting saddle over the plain W adatom on (112), eV": {"r²SCAN": 1.26, "PBEsol": 1.19, "RPBE": 1.1}, "activation energy, with its formation, eV": {"r²SCAN": 4.02, "PBEsol": 3.78, "RPBE": 3.54, "spread": "0.49 eV, or 13% of their mean size"}, "rates": {"r²SCAN unstable mode, i THz": 3.2, "r²SCAN Vineyard prefactor from form 1, in the fixed cell, THz": 93.0, "log10 of the passages over one such saddle each way, per second, over the number of defects in the lowest form": {"100 °C": {"r²SCAN": -5.4, "PBEsol": -3.9, "RPBE": -3.5, "spread": 1.9}, "300 °C": {"r²SCAN": 1.3, "PBEsol": 2.3, "RPBE": 2.6, "spread": 1.3}, "400 °C": {"r²SCAN": 3.2, "PBEsol": 4.1, "RPBE": 4.3, "spread": 1.1}}}, "log10 of the defect's own diffusion coefficient at 300 °C, in cm²/s": {"r²SCAN": -14.6, "PBEsol": -13.8, "RPBE": -13.5}, "log10 of δD, in cm³/s": {"100 °C": {"r²SCAN": -62.0, "PBEsol": -58.9, "RPBE": -55.6, "spread": 6.4}, "300 °C": {"r²SCAN": -43.3, "PBEsol": -41.3, "RPBE": -39.2, "spread": 4.1}, "400 °C": {"r²SCAN": -38.1, "PBEsol": -36.4, "RPBE": -34.7, "spread": 3.4}}, "limiting saddle, in r²SCAN": {"moving atoms": [{"element": "Si", "off the straight line": 0.12, "neighbours": {"Si": "1 at 2.46, 1 at 2.50, 1 at 2.68, 1 at 3.02", "W": "1 at 2.50, 1 at 2.69"}, "Bader charge": 0.03}], "structure": {"elements, in order": "Si48W24Si72W25", "positions": [[3.3463, 2.2708, 6.5], [2.2018, 0.0, 7.1661], [18.032, 0.0, 8.4626], [3.344, 2.2708, 9.1287], [7.8608, -2.2708, 6.5], [6.7163, -4.5416, 7.1661], [4.4885, -4.5416, 8.4626], [7.8585, -2.2708, 9.1287], [7.8608, 2.2708, 6.5], [6.7163, 0.0, 7.1661], [4.4885, 0.0, 8.4626], [7.8585, 2.2708, 9.1287], [7.8608, 6.8124, 6.5], [6.7163, 4.5416, 7.1661], [4.4885, 4.5416, 8.4626], [7.8585, 6.8124, 9.1287], [12.3753, -6.8124, 6.5], [11.2308, -9.0832, 7.1661], [9.003, -9.0832, 8.4626], [12.373, -6.8124, 9.1287], [12.3753, -2.2708, 6.5], [11.2308, -4.5416, 7.1661], [9.003, -4.5416, 8.4626], [12.373, -2.2708, 9.1287], [12.3753, 2.2708, 6.5], [11.2308, 0.0, 7.1661], [9.003, 0.0, 8.4626], [12.373, 2.2708, 9.1287], [12.3753, 6.8124, 6.5], [11.2308, 4.5416, 7.1661], [9.003, 4.5416, 8.4626], [12.373, 6.8124, 9.1287], [3.3463, -2.2708, 6.5], [11.2308, 9.0832, 7.1661], [9.003, 9.0832, 8.4626], [3.344, -2.2708, 9.1287], [7.8608, 11.354, 6.5], [6.7163, 9.0832, 7.1661], [13.5175, -4.5416, 8.4626], [7.8585, 11.354, 9.1287], [7.8608, -11.354, 6.5], [15.7453, 0.0, 7.1661], [13.5175, 0.0, 8.4626], [7.8585, -11.354, 9.1287], [7.8608, -6.8124, 6.5], [6.7163, -9.0832, 7.1661], [13.5175, 4.5416, 8.4626], [7.8585, -6.8124, 9.1287], [10.1169, -11.354, 7.8143], [2.2301, 0.0, 9.777], [5.6024, -2.2708, 7.8143], [6.7446, -4.5416, 9.777], [5.6024, 2.2708, 7.8143], [6.7446, 0.0, 9.777], [5.6024, 6.8124, 7.8143], [6.7446, 4.5416, 9.777], [10.1169, -6.8124, 7.8143], [11.2591, -9.0832, 9.777], [10.1169, -2.2708, 7.8143], [11.2591, -4.5416, 9.777], [10.1169, 2.2708, 7.8143], [11.2591, 0.0, 9.777], [10.1169, 6.8124, 7.8143], [11.2591, 4.5416, 9.777], [10.1169, 11.354, 7.8143], [11.2591, 9.0832, 9.777], [14.6314, -2.2708, 7.8143], [6.7446, 9.0832, 9.777], [14.6314, 2.2708, 7.8143], [15.7736, 0.0, 9.777], [5.6024, -6.8124, 7.8143], [6.7446, -9.0832, 9.777], [10.1329, -11.3578, 10.4147], [18.0219, -0.0205, 11.0894], [2.2133, -0.0388, 12.3685], [10.0767, -11.4266, 13.088], [3.8633, 2.1216, 14.7108], [5.612, -2.2651, 10.4317], [4.4816, -4.542, 11.0999], [6.7235, -4.5318, 12.3559], [5.6463, -2.3002, 13.2145], [6.6628, -0.3413, 14.8139], [7.9264, -2.3168, 14.341], [5.6062, 2.2652, 10.419], [4.4768, 0.005, 11.1125], [6.7286, 0.003, 12.3486], [5.6954, 2.2678, 13.1194], [6.6717, 4.4177, 14.8126], [7.8892, 2.2519, 14.3329], [5.618, 6.8171, 10.4277], [4.4801, 4.5387, 11.0872], [6.7416, 4.5519, 12.34], [5.6449, 6.8143, 13.2252], [6.63, 8.8447, 14.8245], [7.901, 6.772, 14.3346], [10.121, -6.8022, 10.3968], [8.9869, -9.086, 11.0568], [11.2355, -9.0086, 12.3203], [10.1334, -6.7533, 13.0635], [11.1536, -4.1897, 14.8293], [12.3526, -6.8882, 14.3912], [10.13, -2.2687, 10.4255], [8.9938, -4.527, 11.0894], [11.2432, -4.5349, 12.3579], [10.1688, -2.2459, 13.2165], [11.1617, 0.2741, 14.8205], [12.4261, -2.209, 14.341], [10.1302, 2.2696, 10.4225], [8.9963, -0.0018, 11.0967], [11.2364, -0.0035, 12.3488], [10.1559, 2.2838, 13.2338], [11.1592, 4.8022, 14.8158], [12.4126, 2.319, 14.339], [10.1262, 6.8128, 10.4249], [8.9972, 4.5433, 11.0919], [11.2335, 4.5363, 12.3426], [10.1632, 6.8258, 13.2293], [11.1536, 9.3649, 14.8178], [12.4078, 6.856, 14.3336], [10.1289, 11.3453, 10.4289], [8.9927, 9.0814, 11.1028], [11.2385, 9.0696, 12.3488], [10.1648, 11.3584, 13.2367], [2.076, 0.4349, 14.8232], [3.4039, -2.2389, 14.3591], [14.6425, -2.2701, 10.4287], [13.5085, -4.5322, 11.1029], [6.7175, 9.0832, 12.3503], [14.6641, -2.2975, 13.2131], [15.6627, -0.2954, 14.8215], [7.8965, 11.2971, 14.3417], [14.6279, 2.2674, 10.4118], [13.5064, -0.001, 11.096], [15.7437, 0.0038, 12.3504], [14.6534, 2.259, 13.2145], [6.6396, -9.2589, 14.8035], [7.8463, -11.3923, 14.3346], [5.6087, -6.8096, 10.4155], [13.5001, 4.5426, 11.0908], [6.69, -9.0763, 12.3342], [5.6214, -6.8263, 13.1912], [6.6533, -4.7904, 14.8298], [7.9734, -6.8465, 14.4596], [10.2051, -7.5862, 15.4596], [3.3592, 2.2679, 11.8106], [17.9733, -0.023, 13.6438], [7.8692, -2.2717, 11.7439], [4.4563, -4.5486, 13.6569], [7.873, 2.2654, 11.7323], [4.464, -0.0205, 13.6802], [7.8659, 6.8094, 11.7436], [4.4591, 4.5646, 13.6304], [12.3755, -6.805, 11.754], [8.9166, -9.0865, 13.5782], [12.3853, -2.2628, 11.7419], [8.9632, -4.507, 13.6297], [12.3844, 2.2755, 11.7434], [8.9675, 0.0002, 13.65], [12.3883, 6.8176, 11.7393], [8.9776, 4.5398, 13.6398], [3.3554, -2.2753, 11.7476], [8.9557, 9.0687, 13.6565], [7.8677, 11.3434, 11.7463], [13.4611, -4.5509, 13.6634], [7.8772, -11.3626, 11.7486], [13.4745, 0.0049, 13.6471], [7.8733, -6.8084, 11.782], [13.4677, 4.548, 13.6434], [11.1614, -9.8263, 14.6739]]}}}}, "in a cell of 70 sites, which isn't used": {"effective formation energy, eV": {"r²SCAN": 2.52, "PBEsol": 2.45, "RPBE": 2.22}, "migration barrier, eV": {"along [11-1]": {"r²SCAN": 1.68, "PBEsol": 1.83, "RPBE": 1.59}, "across [11-1]": {"r²SCAN": 1.59, "PBEsol": 1.67, "RPBE": 1.52}}}, "in a cell of 126 sites, which isn't used": {"effective formation energy, eV": {"r²SCAN": 2.65, "PBEsol": 2.53, "RPBE": 2.31}, "migration barrier, eV": {"along [11-1]": {"r²SCAN": 1.51, "PBEsol": 1.72, "RPBE": 1.49}, "across [11-1]": {"r²SCAN": 1.34, "PBEsol": 1.25, "RPBE": 1.23}}}, "for reference, copper's adatom on (111), calculated alike": {"migration barrier, eV": {"r²SCAN": 0.05, "PBEsol": 0.05, "RPBE": 0.05}, "activation energy, with its formation, eV": {"r²SCAN": 0.94, "PBEsol": 0.99, "RPBE": 0.75}}, "doubts": ["No wider cell was run, for its cost.", "Some of these results are doubtful; see the notes after them."], "notes_on_the_results": {"doubts": ["The potential's search left paths untried or unsettled that might be lower.", "Its lowest form, or one on its route, disturbs atoms half a cell apart, and so feels its own image. A larger cell could change its energies by more than in our tests. ", "The search found other magnetic states, lower by up to 0.14 eV in r²SCAN and 0.05 eV in RPBE. Their energies are used, but their structures weren't relaxed again. r²SCAN tends to overstate metals' magnetism.", "In r²SCAN the Si adatom on (112) forms for under 0.15 eV, so in equilibrium this face wouldn't stay in this form.", "This crystal has few states at its Fermi level, so its defects' energies settle slowly with the cell. "]}, "run_times": ["r²SCAN relaxation of the crystal, and its stresses in each functional, in the DFT code (3 atoms): 59 s on 16 vCPUs (AMD EPYC).", "r²SCAN relaxation of the clean face in the DFT code (14 atoms): 11 s on 16 vCPUs (Intel Xeon).", "r²SCAN relaxation, 26 runs (70 to 169 atoms): 36 to 619 s each on 16 vCPUs (AMD EPYC, Intel Xeon).", "r²SCAN single point, with a search for lower electronic states, in the DFT code, 33 runs (70 to 169 atoms): 28 to 66 s each on one H100.", "PBEsol single point, with a search for lower electronic states, in the DFT code, 6 runs (70 to 169 atoms): 14 to 36 s each on one H100.", "RPBE single point, with a search for lower electronic states, in the DFT code, 5 runs (70 to 169 atoms): 15 to 32 s each on one H100.", "r²SCAN vibrations in the DFT code, 3 runs (70 to 168 atoms): 42 to 94 s each on one H100.", "search for forms and paths on a learned potential, 3 runs (71 to 169 atoms): 3,556 to 11,823 s each on 16 vCPUs (AMD EPYC).", "r²SCAN single points on proposed structures in the DFT code, 19 runs (71 to 169 atoms): 46 to 928 s each on 16 vCPUs (AMD EPYC, Intel Xeon).", "r²SCAN climbing-image elastic band in the DFT code, 27 runs (71 to 169 atoms): 294 to 2,905 s each on 16 vCPUs (AMD EPYC, AMD EPYC 9755, Intel Xeon).", "r²SCAN climbing-image elastic band in the DFT code, 39 runs (71 to 169 atoms): 19 to 138 s each on one H100.", "r²SCAN relaxation, 29 runs (71 to 169 atoms): 9 to 25 s each on one H100.", "r²SCAN single point, with a search for lower electronic states, in the DFT code, 46 runs (71 to 127 atoms): 283 to 1,835 s each on 16 vCPUs (AMD EPYC, AMD EPYC 9755, Intel Xeon).", "PBEsol single point, with a search for lower electronic states, in the DFT code, 46 runs (71 to 127 atoms): 71 to 622 s each on 16 vCPUs (AMD EPYC, AMD EPYC 9755, Intel Xeon, Intel Xeon 6975P-C).", "RPBE single point, with a search for lower electronic states, in the DFT code, 46 runs (71 to 127 atoms): 75 to 560 s each on 16 vCPUs (AMD EPYC, AMD EPYC 9755, Intel Xeon).", "r²SCAN vibrations, for some of the atoms, in the DFT code, 29 runs (71 to 169 atoms): 56 to 176 s each on one H100.", "r²SCAN vibrations, for some of the atoms, in the DFT code, 23 runs (71 to 169 atoms): 3,383 to 16,532 s each on 16 vCPUs (AMD EPYC, Intel Xeon, Intel Xeon 6975P-C).", "r²SCAN single points on proposed structures in the DFT code, 12 runs (127 to 169 atoms): 9 to 23 s each on one H100.", "r²SCAN single point, with a search for lower electronic states, in the DFT code, in which at least one calculation stopped for want of memory, 44 runs (169 atoms): 390 to 1,733 s each on 16 vCPUs (AMD EPYC, AMD EPYC 9755, AMD EPYC 9845, Intel Xeon).", "r²SCAN single point, with a search for lower electronic states, in the DFT code, 14 runs (169 atoms): 461 to 1,495 s each on 32 vCPUs (AMD EPYC, AMD EPYC 9755, Intel Xeon).", "PBEsol single point, with a search for lower electronic states, in the DFT code, in which at least one calculation stopped for want of memory, 44 runs (169 atoms): 192 to 1,218 s each on 16 vCPUs (AMD EPYC, AMD EPYC 9755, Intel Xeon).", "PBEsol single point, with a search for lower electronic states, in the DFT code, 41 runs (169 atoms): 134 to 1,097 s each on 32 vCPUs (AMD EPYC, AMD EPYC 9755, Intel Xeon).", "RPBE single point, with a search for lower electronic states, in the DFT code, in which at least one calculation stopped for want of memory, 44 runs (169 atoms): 165 to 687 s each on 16 vCPUs (AMD EPYC, AMD EPYC 9755, Intel Xeon).", "RPBE single point, with a search for lower electronic states, in the DFT code, 42 runs (169 atoms): 145 to 552 s each on 32 vCPUs (AMD EPYC, AMD EPYC 9755, Intel Xeon).", "search for forms and paths on a learned potential (169 atoms): 4,035 s on 32 vCPUs (Intel Xeon)."]}